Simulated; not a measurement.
{"formula": "NbS2", "space_group": "R-3m", "property": "electric field gradients and quadrupole couplings", "method": {"name": "r²SCAN+rVV10", "program": "dft", "known_error": "In our tests on 74 crystals, 83 quadrupole couplings of various elements lay typically 10% from the measured ones, and within 25% four times in five, though small ones can be far off."}, "notes": ["The gradients are for atoms at rest. Vzz is the tensor's principal value of largest size. A coupling is the size of eQVzz/h, for the isotope's tabulated quadrupole moment Q (Stone, IAEA, INDC(NDS)-0833, 2021).", "The remaining notes are on the crystal's structure and ground state.", "A crystal with this formula and space group has been made, but this one began from another, predicted structure, and needn't have the same arrangement of atoms."], "caution": "Some of these results are doubtful; see the notes after them.", "structure": {"cell": {"a": 3.372, "c": 19.456}, "sites": [["Nb", "3a", 0, 0, 0], ["S", "6c", 0, 0, 0.4119]], "relaxed_in": "r²SCAN+rVV10", "starting_structure": "a calculated one from the Alexandria database"}, "values": {"sites": {"Nb": {"Vzz_1e21_V_per_m2": -6.86, "asymmetry": 0.0, "Vzz_axis": "along c", "isotope": "93Nb", "quadrupole_coupling_size_MHz": 53.1, "highest_NQR_line_MHz": 8.85}, "S": {"Vzz_1e21_V_per_m2": -1.57, "asymmetry": 0.0, "isotope": "33S", "quadrupole_coupling_size_MHz": 2.64, "highest_NQR_line_MHz": 1.32}}}, "ground_state": {"method": "r²SCAN+rVV10", "program": "dft", "energy_above_hull_meV_per_atom": 72, "magnetic_order": "none"}, "notes_on_the_results": {"notes": ["By Löwdin's projections, Nb's d orbitals hold 3.98 electrons, and dxy + dx²−y² − (dxz + dyz)/2 − dz² is −0.11, with z along the axis of Vzz. These counts move charge from anions to cations, so they compare only between sites with like neighbours, and to about 0.03 electron. A positive imbalance makes Vzz more positive, but uneven p orbitals, which aren't counted, often outweigh it.", "At S, a coarser mesh of k-points may change the gradient by up to a quarter, or by 0.04 × 10²¹ V/m² where it is small.", "The remaining notes are on the crystal's structure and ground state.", "The crystal lies 72 meV per atom above another structure of this formula, one from the Materials Project in space group P6_3/mmc."]}, "run_times": {"this_property": ["r²SCAN+rVV10 single point with electric field gradients, 2 runs (3 atoms): 9 s (17,150 k-points) and 9 s (6,250 k-points) on 16 vCPUs (Intel Xeon).", "r²SCAN+rVV10 single point (3 atoms, 3,200 k-points): 14 s on 4 vCPUs (Intel Xeon).", "Together these used 5.7 vCPU-minutes."]}}